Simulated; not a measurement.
{"formula": "Ba4IrAu", "space_group": "I4/mcm", "property": "Bader charges", "method": {"name": "r²SCAN, with Bader's analysis of the density", "program": "our DFT code", "known_error": "In our tests on over 100 crystals, our DFT code's and VASP's mean charges of an element differed by 0.01 e in the median, and by about 0.3 e at most, in perchlorates, where our DFT code's match a calculation with all the electrons."}, "notes": ["A Bader charge is not an oxidation state: in a salt it's usually smaller, and in an alloy it also counts how the atoms share the space.", "Our own script averages the atoms' charges, and gives any maximum of the density on a bond between two like atoms of a non-metal or metalloid to those atoms.", "Electrons between the atoms, as in an electride, count as an atom's unless the density has a maximum there.", "The values leave out spin–orbit coupling."], "values": {"mean_charges_e": {"Ba": 0.99, "Ir": -2.22, "Au": -1.76}, "mean_basin_volumes_Å3": {"Ba": 33.8, "Ir": 47.2, "Au": 49.8}}, "structure": {"cell": {"a": 7.72, "c": 15.591}, "sites": [["Ba", "16l", 0.2247, 0.7247, 0.1184], ["Ir", "4d", 0, 0.5, 0], ["Au", "4a", 0, 0, 0.25]], "relaxed_in": "r²SCAN", "starting_structure": "a calculated one from the Alexandria database"}, "ground_state": {"method": "r²SCAN", "program": "our DFT code", "energy_above_hull_meV_per_atom": 27, "magnetic_order": "none"}, "run_times": {"this_property": ["Our DFT code, r²SCAN single point with Bader charges (12 atoms, 200 k-points): 57 s on 4 vCPUs (Intel Xeon)."]}}